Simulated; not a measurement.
{"formula": "Bi2OSe2", "space_group": "P4/nmm", "property": "Bader charges", "method": {"name": "r²SCAN+rVV10, with Bader's analysis of the density", "program": "our DFT code", "known_error": "In our tests on over 100 crystals, our DFT code's and VASP's mean charges of an element differed by 0.01 e in the median, and by about 0.3 e at most, in perchlorates, where our DFT code's match a calculation with all the electrons."}, "notes": ["Sites are numbered by element in the order of the structure's list, and are given only where an element's atoms differ by 0.05 e or more.", "A Bader charge is not an oxidation state: in a salt it's usually smaller, and in an alloy it also counts how the atoms share the space.", "Our own script averages the atoms' charges, and gives any maximum of the density on a bond between two like atoms of a non-metal or metalloid to those atoms.", "The values leave out spin–orbit coupling.", "The remaining notes are on the crystal's structure and ground state.", "The ground state's two gaps alone don't show whether spin–orbit coupling has inverted the bands.", "Without spin–orbit coupling, the gap in r²SCAN+rVV10 of a compound of Pb, Bi or Po can be far wider than the real one, as it is in PbTe and Bi₂Te₃.", "With spin–orbit coupling a gap in r²SCAN+rVV10 is usually too narrow, unless the bands are inverted, so it needn't be nearer the real one than the gap without."], "structure": {"origin_choice": 2, "cell": {"a": 4.04, "c": 14.621}, "sites": [["Bi", "2c", 0.25, 0.25, 0.0835], ["Bi", "2c", 0.25, 0.25, 0.6365], ["O", "2a", 0.75, 0.25, 0], ["Se", "2c", 0.25, 0.25, 0.3999], ["Se", "2c", 0.25, 0.25, 0.8168]], "relaxed_in": "r²SCAN+rVV10", "starting_structure": "a calculated one from the Materials Project"}, "values": {"mean_charges_e": {"Bi": 1.44, "O": -1.23, "Se": -0.83}, "charges_of_unlike_sites_e": {"Bi1": 1.77, "Bi2": 1.11}, "mean_basin_volumes_Å3": {"Bi": 21.9, "O": 12.5, "Se": 31.5}}, "ground_state": {"method": "r²SCAN+rVV10", "program": "our DFT code", "energy_above_hull_meV_per_atom": 32, "magnetic_order": "none"}, "run_times": {"this_property": ["Our DFT code, r²SCAN+rVV10 single point with Bader charges (10 atoms, 243 k-points): 18 s on 4 vCPUs (AMD EPYC)."]}}